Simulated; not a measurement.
{"formula": "Ba2LaCo2TaO8", "space_group": "P2/m", "property": "Bader charges", "method": {"name": "r²SCAN+U (U = 2.3 eV on Co), with Bader's analysis of the density", "program": "our DFT code", "known_error": "In our tests on over 100 crystals, our DFT code's and VASP's mean charges of an element differed by 0.01 e in the median, and by about 0.3 e at most, in perchlorates, where our DFT code's match a calculation with all the electrons."}, "notes": ["A Bader charge is not an oxidation state: in a salt it's usually smaller, and in an alloy it also counts how the atoms share the space.", "Our own script averages the atoms' charges, and gives any maximum of the density on a bond between two like atoms of a non-metal or metalloid to those atoms.", "The values leave out spin–orbit coupling.", "The remaining notes are on the crystal's structure and ground state.", "In our tests on oxides, the gap in r²SCAN with a U missed measured ones by 0.5 eV on average, and was about as often too wide as too narrow.", "r²SCAN+U can choose the wrong magnetic order, or give one to a crystal that really has none.", "With a U, an order of the d orbitals can distort a crystal far more than it really does."], "values": {"mean_charges_e": {"Ba": 1.58, "La": 2.12, "Co": 1.28, "Ta": 2.99, "O": -1.35}, "mean_basin_volumes_Å3": {"Ba": 21.7, "La": 17.4, "Co": 10.2, "Ta": 8.9, "O": 12.7}}, "structure": {"cell": {"a": 4.033, "b": 4.026, "c": 11.835, "beta": 90.16}, "sites": [["Ba", "2m", 0.0066, 0, 0.3051], ["La", "1a", 0, 0, 0], ["Co", "2n", 0.4935, 0.5, 0.8459], ["Ta", "1h", 0.5, 0.5, 0.5], ["O", "1f", 0, 0.5, 0.5], ["O", "1g", 0.5, 0, 0.5], ["O", "2m", 0.4975, 0, 0.1308], ["O", "2n", 0.0031, 0.5, 0.8679], ["O", "2n", 0.4951, 0.5, 0.3351]], "relaxed_in": "r²SCAN+U (U = 2.3 eV on Co)", "starting_structure": "a calculated one from the Open Quantum Materials Database"}, "ground_state": {"method": "r²SCAN+U", "program": "our DFT code", "energy_above_hull_meV_per_atom": 16, "magnetic_order": "antiferromagnetic"}, "notes_on_the_results": {"notes": ["The remaining notes are on the crystal's structure and ground state.", "The crystal's structure is within 0.1 Å of space group P4/mmm.", "The crystal's relaxation began in space group P4/mmm with 14 atoms in the primitive cell, and didn't keep that symmetry."]}, "run_times": {"this_property": ["Our DFT code, r²SCAN+U single point with Bader charges (28 atoms, 100 k-points, spin-polarised): 47 s on 16 vCPUs (AMD EPYC)."]}}